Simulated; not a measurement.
{"material": "amorphous Si₀.₆Zn₀.₄O₁.₆ on monolayer WSe₂", "family": "amorphous insulators on monolayer channels", "design": {"channel": "WSe2", "host": "Si", "guest": "Zn", "share": 0.4, "nitrogen": 0}, "what": "one periodic stack of amorphous Si₀.₆Zn₀.₄O₁.₆ and monolayer WSe₂, with two interfaces", "formula": "W12Zn22H8O92Se24Si33", "method": "A stack is periodic, with one perfect trigonal prismatic sheet of 12 formula units between the two faces of a film of the insulator. The film was melted and quenched alone by the learned potential PET-MAD, with every mass set to 25 u, and four hydrogens on each face, which extra anions balance (two H₂O in an oxide). Restraints kept it within 21 Å, the anions apart, and each hydrogen on an anion near its face. That potential, with D3's dispersion, laid the sheet on the film and set the stack's height. Then r²SCAN+rVV10 relaxed its atoms for up to about eight steps at Γ, and r²SCAN at one other k-point lined up the sheet and the film's middle by the potentials at their atoms. The insulator's edges are medians over 6 cells of the glass alone, which PET-MAD quenched and r²SCAN relaxed. They are from PBE0 with 1/ε∞ of exact exchange, in one snapshot of PET-MAD's zero-point and 300 K vibrations. The sheet is cut from the 2H crystal, as r²SCAN+rVV10 relaxes that. Its edges are the free sheet's in HSE06, each moved as spin–orbit coupling moves r²SCAN's. The code is our DFT code, but for the crystal, the spin–orbit shifts and the glass's ε∞, which are VASP's. VASP is version 6.6.1, in our patched build r9 for the channel, and its unpatched build for the permittivity. Stacks and cells of the glass are tested by their structures, with limits of our own, and those that fail are left out of the means. A stack fails if its film flew apart in the melt, if its film is polarised, if it holds a molecule of N₂, or if it partly crystallised. A cell of the glass fails for either of the last two reasons, and also counts as partly crystallised if neighbouring cations' bond-order vectors q₆ overlap by over 0.5 on average. One with a bond between two anions is also run in r²SCAN on 2×2×2 k-points, and fails unless it has a gap of at least 0.5 eV there. Any that fail several tests are counted under only one. The method's own check against measurements was made without these tests. A film counts as polarised if its ions' formal charges, such as −2 for O, add up to a dipole of over 15 e Å, or if its potential varies by over 1 eV with depth. That potential is r²SCAN's at the atoms, less the bulk glass's, averaged over each of six layers 3 Å deep, and without the part that the two surfaces share in the median of this design's films.", "check_against_measurements": {"summary": "This method failed its check, against 20 barriers for holes by photoemission on MoS₂ and WS₂ of one or more layers. A change of insulator was 1.31 eV off (root mean square), where 0.5 was allowed and predicting no change gives 1.28. The values were 1.0 eV off, and the worst, one each of TiO₂ and ZnO, 2.5 eV. Three changes of channel on silica were 0.95 eV off, against 0.57. Six conduction edges by internal photoemission were from 0.4 eV too low to 1.4 eV too high. These figures are from before hydrogen was tethered to the anions in the melt. The channel's gap, which the barrier for electrons subtracts, is unchecked, as are the density, the permittivity and the bonds.", "properties": {}}, "caveats": ["A stack has a gap if r²SCAN gives it over 0.3 eV at its one k-point. The others are averaged in, and the mean is unsound if they are the majority.", "By our own rule, a cell is partly crystallised if its cations' strongest Bragg peak is over half a perfect crystal's. Glassy ones have 0.15 to 0.4 of it, and some lie between.", "The hybrid's gaps of these glasses can miss those of real films by about 2 eV either way. Silica's is 9.9 eV against a measured 8.9 (Afanas'ev and Stesmans, 2000).", "The quick quench leaves defects in some films, such as molecules of water, or silicon with under four anions."], "caution": "Some of these results are doubtful; see the notes after them.", "against_photoemission": "This very pair wasn't compared. In the check's SiO₂ on multilayer WSe₂, the insulator's conduction edge over the channel's valence edge is 0.41 eV below one group's measured value. This design may miss by another amount.", "this_stack": {"electron_barrier_ev": 0.468, "hole_barrier_ev": 4.786, "r2scan_gap_at_one_k_point_ev": 1.734}, "mean_of_all_stacks": {"electron_barrier_ev": 1.449, "hole_barrier_ev": 3.807, "percent_with_a_gap": 100.0}, "stacks_in_the_mean": "11 of 16", "partly_crystallised": false, "strongest_bragg_peak_of_the_cations": 0.181, "closest_pair_across_without_hydrogen": {"atoms": "Se–O", "angstrom": 3.06}, "hydrogens_on_no_anion": 0, "oxygens_with_two_or_more_hydrogens": 1, "silicons_with_under_four_anions": 0, "quench_ps": 15.0, "structure_from_learned_potential": {"lattice_angstrom": [[11.424, 0.0, 0.0], [-5.712, 9.894, 0.0], [0.0, 0.0, 27.525]], "sites_fractional": [["W", 0.1487, 0.6756, 0.0628], ["Se", 0.8167, 0.342, 0.0017], ["Se", 0.8156, 0.3424, 0.1228], ["W", 0.3151, 0.0091, 0.0625], ["Se", 0.9835, 0.6752, 0.0014], ["Se", 0.9821, 0.6761, 0.1227], ["W", 0.1487, 0.1759, 0.0623], ["Se", 0.8152, 0.8417, 0.0014], ["Se", 0.8165, 0.8423, 0.1228], ["W", 0.3162, 0.5081, 0.0633], ["Se", 0.9821, 0.1756, 0.0019], ["Se", 0.9822, 0.1748, 0.1231], ["W", 0.483, 0.8425, 0.0629], ["Se", 0.1496, 0.5083, 0.0034], ["Se", 0.1489, 0.5088, 0.1233], ["W", 0.4824, 0.3425, 0.0627], ["Se", 0.1492, 0.0097, 0.0018], ["Se", 0.1469, 0.0081, 0.1218], ["W", 0.6501, 0.6754, 0.0627], ["Se", 0.3162, 0.3429, 0.0022], ["Se", 0.3155, 0.3411, 0.1233], ["W", 0.816, 0.0086, 0.0624], ["Se", 0.4828, 0.6752, 0.0032], ["Se", 0.4834, 0.6759, 0.1233], ["W", 0.6497, 0.1757, 0.0622], ["Se", 0.3159, 0.8424, 0.0027], ["Se", 0.3155, 0.8427, 0.1229], ["W", 0.8163, 0.5091, 0.0621], ["Se", 0.4822, 0.1761, 0.0022], ["Se", 0.4824, 0.1753, 0.1228], ["W", 0.9815, 0.8414, 0.0617], ["Se", 0.6494, 0.5087, 0.0018], ["Se", 0.6501, 0.5089, 0.1229], ["W", 0.982, 0.3413, 0.0628], ["Se", 0.649, 0.0082, 0.002], ["Se", 0.6497, 0.0095, 0.1229], ["O", 0.743, 0.7757, 0.529], ["Zn", 0.6443, 0.2456, 0.5915], ["O", 0.3817, 0.3784, 0.5314], ["Si", 0.4538, 0.179, 0.3486], ["O", 0.3469, 0.2295, 0.4538], ["O", 0.8625, 0.7841, 0.6988], ["O", 0.7915, 0.9611, 0.7709], ["O", 0.7011, 0.934, 0.5894], ["O", 0.1456, 0.4857, 0.4067], ["O", 0.3046, 0.6441, 0.8282], ["Si", 0.9443, 0.4289, 0.7577], ["Si", 0.1455, 0.7015, 0.7137], ["O", 0.1565, 0.9526, 0.4075], ["Zn", 0.7525, 0.3355, 0.6979], ["Si", 0.7464, 0.5074, 0.6247], ["O", 0.6503, 0.0287, 0.7018], ["O", 0.1441, 0.1825, 0.6143], ["Zn", 0.4316, 0.4178, 0.5979], ["Si", 0.121, 0.1726, 0.673], ["O", 0.3385, 0.4294, 0.411], ["O", 0.2182, 0.1088, 0.5355], ["Si", 0.5136, 0.94, 0.8722], ["O", 0.2287, 0.1339, 0.6987], ["O", 0.7473, 0.2159, 0.5453], ["Zn", 0.5102, 0.7383, 0.3864], ["O", 0.7022, 0.5229, 0.6812], ["Si", 0.148, 0.5697, 0.5369], ["O", 0.0836, 0.9818, 0.791], ["Si", 0.1392, 0.7335, 0.3353], ["O", 0.6553, 0.1126, 0.4424], ["Si", 0.7943, 0.9745, 0.8316], ["O", 0.9722, 0.0698, 0.6931], ["O", 0.3668, 0.2411, 0.8677], ["Zn", 0.217, 0.1576, 0.7812], ["O", 0.7726, 0.8003, 0.4332], ["O", 0.167, 0.6482, 0.9033], ["Si", 0.0526, 0.226, 0.8574], ["Zn", 0.4214, 0.5356, 0.4802], ["O", 0.119, 0.9444, 0.6115], ["O", 0.794, 0.4071, 0.7721], ["Zn", 0.237, 0.9785, 0.6703], ["O", 0.4133, 0.3959, 0.6668], ["Zn", 0.0073, 0.2283, 0.3805], ["O", 0.0076, 0.5582, 0.7219], ["O", 0.8815, 0.5696, 0.8485], ["O", 0.2471, 0.9956, 0.2215], ["O", 0.1822, 0.9343, 0.8894], ["Si", 0.354, 0.78, 0.7923], ["Si", 0.4598, 0.3566, 0.8283], ["Si", 0.2861, 0.9277, 0.4124], ["O", 0.6183, 0.4018, 0.8346], ["O", 0.5614, 0.059, 0.6185], ["O", 0.155, 0.0066, 0.3117], ["Si", 0.5558, 0.9292, 0.5874], ["Zn", 0.3903, 0.7787, 0.4864], ["O", 0.1265, 0.1823, 0.4059], ["O", 0.0387, 0.449, 0.8029], ["O", 0.6091, 0.2849, 0.3522], ["O", 0.6729, 0.8608, 0.3563], ["O", 0.2425, 0.7889, 0.3817], ["O", 0.1528, 0.278, 0.8107], ["Zn", 0.6288, 0.8594, 0.7247], ["O", 0.3592, 0.2449, 0.3591], ["Zn", 0.9703, 0.7826, 0.6411], ["O", 0.61, 0.6804, 0.7199], ["Zn", 0.4952, 0.6136, 0.7776], ["Si", 0.1062, 0.0541, 0.5787], ["O", 0.1797, 0.3682, 0.3325], ["O", 0.3674, 0.6238, 0.3465], ["O", 0.8864, 0.69, 0.4793], ["O", 0.6505, 0.9523, 0.851], ["Si", 0.0641, 0.921, 0.3583], ["O", 0.0167, 0.7645, 0.3451], ["O", 0.4143, 0.0558, 0.3874], ["O", 0.9347, 0.9392, 0.3609], ["O", 0.908, 0.3221, 0.3705], ["O", 0.8977, 0.1357, 0.8419], ["O", 0.059, 0.3479, 0.8913], ["O", 0.8429, 0.8813, 0.8567], ["Zn", 0.9513, 0.9286, 0.744], ["O", 0.4075, 0.2838, 0.7746], ["Si", 0.9431, 0.5886, 0.4746], ["O", 0.6708, 0.0692, 0.3238], ["O", 0.3368, 0.9133, 0.4653], ["Zn", 0.5102, 0.071, 0.4898], ["Si", 0.0122, 0.48, 0.3822], ["O", 0.1041, 0.1374, 0.8896], ["Si", 0.2602, 0.9813, 0.2795], ["O", 0.2188, 0.7544, 0.7658], ["Zn", 0.369, 0.082, 0.8863], ["O", 0.5641, 0.2097, 0.6905], ["Si", 0.5346, 0.0557, 0.6793], ["Si", 0.8772, 0.3312, 0.5192], ["Si", 0.3105, 0.4498, 0.6837], ["O", 0.8531, 0.6445, 0.6006], ["O", 0.224, 0.8245, 0.2885], ["O", 0.4745, 0.7774, 0.765], ["O", 0.7878, 0.3906, 0.6312], ["O", 0.1018, 0.7995, 0.6897], ["Si", 0.3042, 0.6687, 0.6291], ["O", 0.9069, 0.2618, 0.4722], ["Si", 0.7882, 0.1081, 0.4591], ["O", 0.2827, 0.5866, 0.5127], ["O", 0.3817, 0.9564, 0.6913], ["Si", 0.3061, 0.6567, 0.8887], ["O", 0.5002, 0.9286, 0.5345], ["O", 0.9532, 0.998, 0.5599], ["Zn", 0.6367, 0.4204, 0.5163], ["O", 0.4397, 0.7974, 0.9034], ["O", 0.6109, 0.4267, 0.5892], ["Si", 0.7331, 0.649, 0.718], ["O", 0.2458, 0.673, 0.6812], ["O", 0.4111, 0.0979, 0.2956], ["O", 0.3203, 0.5276, 0.9065], ["Si", 0.7629, 0.5022, 0.8102], ["O", 0.4516, 0.7976, 0.6189], ["O", 0.7472, 0.6068, 0.7735], ["O", 0.4084, 0.9119, 0.8265], ["O", 0.1926, 0.6476, 0.5891], ["O", 0.8414, 0.0606, 0.4112], ["Zn", 0.0283, 0.9326, 0.8584], ["Zn", 0.2135, 0.4587, 0.7914], ["Si", 0.7953, 0.9293, 0.5457], ["Si", 0.2669, 0.4899, 0.3733], ["O", 0.3295, 0.5393, 0.634], ["Si", 0.7504, 0.7035, 0.4791], ["O", 0.4919, 0.2193, 0.5227], ["Zn", 0.4363, 0.2683, 0.7069], ["Si", 0.8009, 0.9073, 0.3905], ["O", 0.8943, 0.2984, 0.723], ["O", 0.3323, 0.5141, 0.7364], ["O", 0.0214, 0.4174, 0.5464], ["O", 0.9523, 0.5472, 0.4192], ["Zn", 0.0189, 0.5331, 0.8639], ["O", 0.8299, 0.444, 0.5015], ["Si", 0.2858, 0.2634, 0.4062], ["O", 0.4922, 0.7144, 0.4533], ["O", 0.6202, 0.5519, 0.4786], ["O", 0.0675, 0.5707, 0.3325], ["O", 0.1569, 0.3239, 0.6877], ["O", 0.5187, 0.0626, 0.9011], ["Zn", 0.8484, 0.1169, 0.7239], ["O", 0.0845, 0.6427, 0.5028], ["Zn", 0.7088, 0.2096, 0.3756], ["Si", 0.3543, 0.2305, 0.5119], ["O", 0.4455, 0.4914, 0.8308], ["O", 0.7745, 0.0053, 0.5004], ["H", 0.6648, 0.9811, 0.3334], ["H", 0.591, 0.0499, 0.3056], ["H", 0.1918, 0.4002, 0.2996], ["H", 0.3063, 0.0841, 0.2085], ["H", 0.204, 0.1805, 0.886], ["H", 0.1767, 0.8472, 0.8925], ["H", 0.3761, 0.5097, 0.883], ["H", 0.1481, 0.4029, 0.9062]]}, "structure_after_r2scan": {"lattice_angstrom": [[11.424, 0.0, 0.0], [-5.712, 9.894, 0.0], [0.0, 0.0, 27.525]], "sites_fractional": [["W", 0.11, 0.6661, 0.0639], ["Se", 0.7766, 0.332, 0.0025], ["Se", 0.7758, 0.3323, 0.1242], ["W", 0.2748, 0.9982, 0.0638], ["Se", 0.9437, 0.6657, 0.0027], ["Se", 0.9425, 0.6654, 0.1242], ["W", 0.1093, 0.1658, 0.0636], ["Se", 0.7756, 0.8322, 0.003], ["Se", 0.777, 0.8324, 0.1248], ["W", 0.2764, 0.4988, 0.0645], ["Se", 0.9421, 0.1651, 0.0031], ["Se", 0.9431, 0.1658, 0.1246], ["W", 0.4433, 0.8334, 0.0646], ["Se", 0.1097, 0.4985, 0.004], ["Se", 0.109, 0.4989, 0.1247], ["W", 0.4426, 0.3331, 0.0635], ["Se", 0.1087, 0.999, 0.0029], ["Se", 0.1078, 0.9986, 0.124], ["W", 0.6105, 0.666, 0.0644], ["Se", 0.2759, 0.3331, 0.0031], ["Se", 0.2762, 0.3316, 0.1247], ["W", 0.7762, 0.9986, 0.0641], ["Se", 0.4439, 0.6668, 0.0049], ["Se", 0.4435, 0.6661, 0.1252], ["W", 0.6103, 0.1656, 0.0633], ["Se", 0.2769, 0.8328, 0.0034], ["Se", 0.2755, 0.8325, 0.1248], ["W", 0.7763, 0.4986, 0.0633], ["Se", 0.4417, 0.1652, 0.0029], ["Se", 0.4431, 0.1661, 0.1236], ["W", 0.9423, 0.832, 0.0635], ["Se", 0.6095, 0.4998, 0.0029], ["Se", 0.61, 0.4984, 0.1244], ["W", 0.9423, 0.3318, 0.0639], ["Se", 0.6099, 0.9981, 0.0034], ["Se", 0.6103, 0.0003, 0.1248], ["O", 0.7522, 0.7761, 0.528], ["Zn", 0.6567, 0.2482, 0.5928], ["O", 0.3925, 0.3807, 0.5315], ["Si", 0.4611, 0.1799, 0.3484], ["O", 0.3579, 0.2326, 0.4536], ["O", 0.8749, 0.7885, 0.6987], ["O", 0.8014, 0.965, 0.7706], ["O", 0.7103, 0.9337, 0.5886], ["O", 0.1544, 0.4848, 0.4048], ["O", 0.3141, 0.6506, 0.8285], ["Si", 0.9545, 0.4314, 0.7576], ["Si", 0.154, 0.702, 0.7131], ["O", 0.1637, 0.953, 0.4078], ["Zn", 0.7601, 0.3397, 0.699], ["Si", 0.7571, 0.51, 0.6244], ["O", 0.6608, 0.0332, 0.7015], ["O", 0.1507, 0.1821, 0.6133], ["Zn", 0.4423, 0.4197, 0.598], ["Si", 0.1298, 0.1726, 0.6722], ["O", 0.3482, 0.4318, 0.411], ["O", 0.2285, 0.1107, 0.535], ["Si", 0.5219, 0.9476, 0.8712], ["O", 0.2381, 0.1341, 0.6968], ["O", 0.7562, 0.2177, 0.5452], ["Zn", 0.5205, 0.7417, 0.3865], ["O", 0.7126, 0.5274, 0.6804], ["Si", 0.1571, 0.57, 0.5361], ["O", 0.0924, 0.9849, 0.7925], ["Si", 0.148, 0.7358, 0.3349], ["O", 0.6634, 0.1133, 0.4419], ["Si", 0.8018, 0.9781, 0.8317], ["O", 0.9808, 0.0703, 0.6925], ["O", 0.3736, 0.247, 0.8669], ["Zn", 0.2285, 0.1598, 0.7865], ["O", 0.781, 0.8011, 0.4323], ["O", 0.1728, 0.6536, 0.903], ["Si", 0.0575, 0.2311, 0.858], ["Zn", 0.4302, 0.5375, 0.4798], ["O", 0.1276, 0.9445, 0.6102], ["O", 0.8027, 0.4094, 0.7713], ["Zn", 0.246, 0.9791, 0.6693], ["O", 0.4232, 0.3972, 0.6664], ["Zn", 0.0174, 0.2304, 0.3808], ["O", 0.0154, 0.5598, 0.7212], ["O", 0.8935, 0.5736, 0.8465], ["O", 0.25, 0.9992, 0.2216], ["O", 0.1932, 0.9453, 0.8915], ["Si", 0.3628, 0.7839, 0.7919], ["Si", 0.4687, 0.3618, 0.8279], ["Si", 0.293, 0.9276, 0.4125], ["O", 0.6274, 0.4073, 0.8336], ["O", 0.5723, 0.0598, 0.6179], ["O", 0.1647, 0.0096, 0.312], ["Si", 0.5652, 0.9297, 0.587], ["Zn", 0.3992, 0.7805, 0.4861], ["O", 0.1352, 0.1844, 0.4075], ["O", 0.051, 0.4536, 0.8021], ["O", 0.6164, 0.2861, 0.3535], ["O", 0.6824, 0.8621, 0.3555], ["O", 0.2488, 0.788, 0.3823], ["O", 0.1588, 0.2805, 0.8115], ["Zn", 0.6386, 0.8645, 0.7256], ["O", 0.3667, 0.247, 0.359], ["Zn", 0.9791, 0.784, 0.6408], ["O", 0.6209, 0.6857, 0.7184], ["Zn", 0.5056, 0.6175, 0.776], ["Si", 0.115, 0.0546, 0.5777], ["O", 0.1869, 0.3691, 0.3326], ["O", 0.38, 0.6256, 0.3461], ["O", 0.8954, 0.6903, 0.4777], ["O", 0.6561, 0.9525, 0.8497], ["Si", 0.0733, 0.9227, 0.358], ["O", 0.0251, 0.7662, 0.345], ["O", 0.42, 0.0556, 0.387], ["O", 0.9448, 0.9426, 0.3605], ["O", 0.9167, 0.3223, 0.3695], ["O", 0.9034, 0.14, 0.8414], ["O", 0.0619, 0.3544, 0.8905], ["O", 0.8523, 0.8858, 0.8562], ["Zn", 0.9622, 0.9327, 0.745], ["O", 0.4157, 0.2865, 0.7743], ["Si", 0.952, 0.5885, 0.4736], ["O", 0.687, 0.0743, 0.3227], ["O", 0.3452, 0.9147, 0.4654], ["Zn", 0.5189, 0.0723, 0.4898], ["Si", 0.0213, 0.4806, 0.3806], ["O", 0.107, 0.143, 0.8911], ["Si", 0.2692, 0.9853, 0.2787], ["O", 0.2277, 0.757, 0.7647], ["Zn", 0.3804, 0.0935, 0.8911], ["O", 0.5724, 0.2129, 0.688], ["Si", 0.5445, 0.0582, 0.6787], ["Si", 0.8859, 0.332, 0.5188], ["Si", 0.3194, 0.4503, 0.6832], ["O", 0.8627, 0.6467, 0.5996], ["O", 0.2349, 0.8293, 0.2892], ["O", 0.4799, 0.7777, 0.7631], ["O", 0.7996, 0.3943, 0.6318], ["O", 0.1117, 0.8003, 0.6883], ["Si", 0.3133, 0.6691, 0.6286], ["O", 0.915, 0.2621, 0.4718], ["Si", 0.7962, 0.1085, 0.4585], ["O", 0.2912, 0.5862, 0.5114], ["O", 0.3914, 0.9581, 0.6901], ["Si", 0.313, 0.6645, 0.8893], ["O", 0.5096, 0.9297, 0.5341], ["O", 0.9626, 0.999, 0.5581], ["Zn", 0.6463, 0.4218, 0.5158], ["O", 0.4447, 0.807, 0.9032], ["O", 0.6216, 0.4271, 0.5888], ["Si", 0.7437, 0.6539, 0.7172], ["O", 0.2537, 0.6727, 0.6803], ["O", 0.4202, 0.1015, 0.2954], ["O", 0.3244, 0.5337, 0.9069], ["Si", 0.7725, 0.5059, 0.8094], ["O", 0.4609, 0.7979, 0.6183], ["O", 0.7566, 0.6098, 0.7723], ["O", 0.4186, 0.9181, 0.8245], ["O", 0.2036, 0.6494, 0.5878], ["O", 0.8499, 0.0617, 0.4108], ["Zn", 0.0373, 0.937, 0.8607], ["Zn", 0.2295, 0.4643, 0.7938], ["Si", 0.8044, 0.9298, 0.5447], ["Si", 0.2776, 0.4913, 0.3722], ["O", 0.3383, 0.5397, 0.6332], ["Si", 0.7596, 0.7042, 0.4781], ["O", 0.502, 0.2214, 0.5221], ["Zn", 0.4417, 0.267, 0.7072], ["Si", 0.8101, 0.9089, 0.3898], ["O", 0.9031, 0.3008, 0.7227], ["O", 0.3406, 0.5144, 0.7359], ["O", 0.0304, 0.4179, 0.5457], ["O", 0.9613, 0.5463, 0.4184], ["Zn", 0.0266, 0.5325, 0.8645], ["O", 0.8385, 0.4444, 0.5007], ["Si", 0.2947, 0.2657, 0.4065], ["O", 0.5021, 0.7173, 0.4533], ["O", 0.6289, 0.5528, 0.4779], ["O", 0.0759, 0.573, 0.3315], ["O", 0.1661, 0.3243, 0.6864], ["O", 0.5333, 0.0753, 0.8982], ["Zn", 0.8603, 0.121, 0.7245], ["O", 0.0931, 0.6425, 0.5019], ["Zn", 0.7174, 0.2104, 0.375], ["Si", 0.3644, 0.2328, 0.5117], ["O", 0.4518, 0.4953, 0.8287], ["O", 0.7822, 0.0055, 0.4998], ["H", 0.6771, 0.9843, 0.3315], ["H", 0.6169, 0.0607, 0.3], ["H", 0.2257, 0.3638, 0.3022], ["H", 0.3213, 0.0738, 0.2041], ["H", 0.2067, 0.1867, 0.8899], ["H", 0.1859, 0.8584, 0.898], ["H", 0.3846, 0.5175, 0.8858], ["H", 0.1479, 0.4066, 0.9078]]}, "definitions": "The barrier for holes is the channel's valence edge less the insulator's, and that for electrons is the insulator's conduction edge less the channel's. By our own rule, the glass's valence edge passes over one filled level for every 20 anions, which in oxides usually puts it 0.2 to 0.7 eV under the highest, and with nitrogen can put it further. Its conduction edge passes over up to as many empty levels that are spread over fewer than ten atoms.", "notes_on_the_results": {"caveats": ["The barriers rest on the dipoles of the film's faces, which the potential and the assumed amount of hydrogen set, and the standard errors leave that out. The potential feels no long-range field, and nothing keeps a film unpolarised. So a stack's barriers are for the film's middle, between faces whose own can differ by up to 1 eV in the stacks that count. An insulator that is grown on a sheet may meet it quite differently, and its screening of the sheet's gap isn't included."]}, "run_times": ["r²SCAN and HSE06 on the channel in our DFT code, 2 runs (3 to 12 atoms): 24 to 45 s each on 16 vCPUs (AMD EPYC, Intel Xeon).", "melt, quench and vibrations of the glass with PET-MAD, 6 runs (122 atoms): 2,697 to 2,878 s each on 4 vCPUs (AMD EPYC).", "r²SCAN relaxation of the glass in our DFT code, 6 runs (122 atoms): 126 to 571 s each on 16 vCPUs (AMD EPYC).", "levels of the glass in our DFT code, once with HSE06 and twice with dielectric-dependent PBE0, 6 runs (122 atoms): 327 to 567 s each on 16 vCPUs (AMD EPYC, Intel Xeon).", "melt and quench of the film with PET-MAD, 16 runs (155 atoms): 1,751 to 3,048 s each on 4 vCPUs (AMD EPYC).", "relaxation of the sheet on the film with PET-MAD and D3, 16 runs (191 atoms): 225 to 1,065 s each on 4 vCPUs (AMD EPYC).", "r²SCAN+rVV10 relaxation of the stack in our DFT code, 16 runs (191 atoms): 89 to 260 s each on 16 vCPUs (AMD EPYC, Intel Xeon)."]}